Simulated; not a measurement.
{"series": "K on Y's site in different crystals", "what_changes": "the host, in order of its band gap", "about": "These values are gathered from the members' own records, and the series may have further members that aren't given here. A pair of members is compared in the methods that have both. The methods disagree on it if two put it in opposite orders, each by more than any stated margin, and it's otherwise too close to tell if one is within that margin. Signs are counted likewise. A percentage is null where the mean size is within the margin. Agreement between methods doesn't show that they're right.", "quantities": [{"quantity": "the donor level, at which it stops being positive, in eV below the conduction-band bottom", "methods_and_checks": ["Each member is one guest atom in a supercell at one k-point, corrected for the cell's size, and usually by a larger cell in r²SCAN, which in narrow gaps has four. With VASP its structures were searched for in PBEsol and relaxed in r²SCAN, with rVV10 where that is named. The hybrids HSE06 and DD-RSH-CAM, in our DFT code, start mainly from those and from each other's, and r²SCAN's levels are set against HSE06's band edges, so the three aren't independent. Spin–orbit coupling is left out. Where an element has several sites, members may be on different ones. A value that isn't settled is left out, and the members' own records have further doubts. On 104 measured levels r²SCAN was 14% of the gap off on average, which passed our mark. It missed on 3d metals on a site and in Ge. On 105 measured levels HSE06 was 13% of the gap off on average, which passed our mark. It missed on 3d metals on a site, on interstitials and in Ge. On 98 measured levels DD-RSH-CAM was 16% of the gap off on average, which passed our mark. It missed on 3d metals on a site, on interstitials, in Ge, on single acceptors, on interstitial hydrogen and on 3d metals. The tests of the method as it's run here weren't blind: the calculation, and our rules for which values count, were refined after results on those cases had been seen, though nothing was fitted to them. In earlier blind tests against measurement, all three passed our mark on hydrogen and missed it on single donors, and r²SCAN passed it on 3d metals and missed it on single acceptors. A level in the gap is never negative, so the tally of signs says nothing here."], "members": [{"member": "YAl3N4 (Cm)", "r²SCAN": 2.57, "HSE06": 2.44, "DD-RSH-CAM": 2.63}, {"member": "Y2O3 (Ia-3)", "note": "It is (+1/−1) in HSE06. None is counted, though there may be one, in r²SCAN. In DD-RSH-CAM a state came from a start with a further trapped hole, which r²SCAN wasn't given.", "HSE06": 4.72, "DD-RSH-CAM": 5.08}, {"member": "Y3Al5O12 (Ia-3d)", "note": "None is counted, though there may be one, in r²SCAN. In HSE06 and DD-RSH-CAM a state came from a start with a further trapped hole, which r²SCAN wasn't given.", "HSE06": 5.71, "DD-RSH-CAM": 6.19}, {"member": "YOF (R-3m)", "note": "It is (+1/−1) in r²SCAN and DD-RSH-CAM. HSE06 isn't given the part of the larger supercell's change that it has already gained.", "r²SCAN": 5.38, "HSE06": 5.12, "DD-RSH-CAM": 5.8}], "agreement": {"margin": 0.05, "all methods": {"on_each_member's_sign": {"agree": 4, "disagree": 0}, "on_each_pair's_order": {"agree": 6, "disagree": 0}}, "DD-RSH-CAM against HSE06": {"on_each_member's_sign": {"agree": 4, "disagree": 0}, "on_each_pair's_order": {"agree": 6, "disagree": 0}, "mean_difference": 0.428, "mean_absolute_difference_as_percent_of_the_mean_size": 9.5, "mean_absolute_difference_in_changes_between_members_as_percent_of_their_mean_size": 15.6}, "r²SCAN against HSE06": {"on_each_member's_sign": {"agree": 2, "disagree": 0}, "on_each_pair's_order": {"agree": 1, "disagree": 0}, "mean_difference": 0.195, "mean_absolute_difference_as_percent_of_the_mean_size": 5.2, "mean_absolute_difference_in_changes_between_members_as_percent_of_their_mean_size": 4.9}}}, {"quantity": "the acceptor level, at which it turns negative, in eV above the valence-band top", "methods_and_checks": ["Each member is one guest atom in a supercell at one k-point, corrected for the cell's size, and usually by a larger cell in r²SCAN, which in narrow gaps has four. With VASP its structures were searched for in PBEsol and relaxed in r²SCAN, with rVV10 where that is named. The hybrids HSE06 and DD-RSH-CAM, in our DFT code, start mainly from those and from each other's, and r²SCAN's levels are set against HSE06's band edges, so the three aren't independent. Spin–orbit coupling is left out. Where an element has several sites, members may be on different ones. A value that isn't settled is left out, and the members' own records have further doubts. On 104 measured levels r²SCAN was 14% of the gap off on average, which passed our mark. It missed on 3d metals on a site and in Ge. On 105 measured levels HSE06 was 13% of the gap off on average, which passed our mark. It missed on 3d metals on a site, on interstitials and in Ge. On 98 measured levels DD-RSH-CAM was 16% of the gap off on average, which passed our mark. It missed on 3d metals on a site, on interstitials, in Ge, on single acceptors, on interstitial hydrogen and on 3d metals. The tests of the method as it's run here weren't blind: the calculation, and our rules for which values count, were refined after results on those cases had been seen, though nothing was fitted to them. In earlier blind tests against measurement, all three passed our mark on hydrogen and missed it on single donors, and r²SCAN passed it on 3d metals and missed it on single acceptors. A level in the gap is never negative, so the tally of signs says nothing here."], "members": [{"member": "YAl3N4 (Cm)", "r²SCAN": 1.54, "HSE06": 1.39, "DD-RSH-CAM": 1.96}, {"member": "Y2O3 (Ia-3)", "note": "It is (+1/−1) in HSE06. It isn't settled in r²SCAN. In DD-RSH-CAM a state came from a start with a further trapped hole, which r²SCAN wasn't given.", "HSE06": 0.93, "DD-RSH-CAM": 2.24}, {"member": "Y3Al5O12 (Ia-3d)", "note": "It isn't settled in r²SCAN. In HSE06 and DD-RSH-CAM a state came from a start with a further trapped hole, which r²SCAN wasn't given.", "HSE06": 1.1, "DD-RSH-CAM": 2.57}, {"member": "YOF (R-3m)", "note": "It is (+1/−1) in r²SCAN and DD-RSH-CAM. HSE06 isn't given the part of the larger supercell's change that it has already gained.", "r²SCAN": 1.26, "HSE06": 1.54, "DD-RSH-CAM": 2.73}], "agreement": {"margin": 0.05, "all methods": {"on_each_member's_sign": {"agree": 4, "disagree": 0}, "on_each_pair's_order": {"agree": 3, "disagree": 3}}, "DD-RSH-CAM against HSE06": {"on_each_member's_sign": {"agree": 4, "disagree": 0}, "on_each_pair's_order": {"agree": 4, "disagree": 2}, "mean_difference": 1.14, "mean_absolute_difference_as_percent_of_the_mean_size": 91.5, "mean_absolute_difference_in_changes_between_members_as_percent_of_their_mean_size": 133.0}, "r²SCAN against HSE06": {"on_each_member's_sign": {"agree": 2, "disagree": 0}, "on_each_pair's_order": {"agree": 0, "disagree": 1}, "mean_difference": -0.065, "mean_absolute_difference_as_percent_of_the_mean_size": 14.7, "mean_absolute_difference_in_changes_between_members_as_percent_of_their_mean_size": 286.7}}}, {"quantity": "formation energy from the elements at 0 K, with the Fermi level in mid-gap, in eV", "methods_and_checks": ["The guest comes from its element at 0 K, and any atom that it replaces returns to its own, so no compound limits their chemical potentials. The Fermi level is in the middle of HSE06's gap, and each method has its own lowest charge there. The elements have r²SCAN's structures and magnetic orders in each method, but for weak moments and moves worth under 0.05 eV, and any change that r²SCAN found in a larger supercell is added in each. Unless it's noted otherwise, the r²SCAN and rev-vdW-DF2 values are VASP's, shifted by our DFT code's difference from it on single points in r²SCAN. The HSE06 value comes from the same code and supercells as its levels, with no dispersion forces. The rev-vdW-DF2 value comes from single points in VASP on r²SCAN's structures and spins, at each charge within 0.5 eV of the lowest in r²SCAN. HSE06's and rev-vdW-DF2's formation energies haven't been checked against measurements."], "members": [{"member": "YAl3N4 (Cm)", "note": "The charge in mid-gap is −1 in r²SCAN, −2 in rev-vdW-DF2.", "r²SCAN": 7.51, "rev-vdW-DF2": 7.16}, {"member": "Y2O3 (Ia-3)", "note": "HSE06's value rests on elemental Y, and a hybrid is poorly suited to a metal with partly filled d bands. In DD-RSH-CAM a state came from a start with a further trapped hole, which r²SCAN wasn't given.", "r²SCAN": 6.94, "HSE06": 7.06, "rev-vdW-DF2": 6.42}, {"member": "Y3Al5O12 (Ia-3d)", "note": "HSE06's value rests on elemental Y, and a hybrid is poorly suited to a metal with partly filled d bands. In HSE06 and DD-RSH-CAM a state came from a start with a further trapped hole, which r²SCAN wasn't given.", "r²SCAN": 7.47, "HSE06": 7.56, "rev-vdW-DF2": 7.1}, {"member": "YOF (R-3m)", "note": "HSE06's value rests on elemental Y, and a hybrid is poorly suited to a metal with partly filled d bands. HSE06 isn't given the part of the larger supercell's change that it has already gained.", "r²SCAN": 6.32, "HSE06": 6.5, "rev-vdW-DF2": 5.84}], "agreement": {"margin": 0.1, "all methods": {"on_each_member's_sign": {"agree": 4, "disagree": 0}, "on_each_pair's_order": {"agree": 5, "disagree": 0, "too_close_to_tell": 1}}, "rev-vdW-DF2 against r²SCAN": {"on_each_member's_sign": {"agree": 4, "disagree": 0}, "on_each_pair's_order": {"agree": 5, "disagree": 0, "too_close_to_tell": 1}, "mean_difference": -0.43, "mean_absolute_difference_as_percent_of_the_mean_size": 6.1, "mean_absolute_difference_in_changes_between_members_as_percent_of_their_mean_size": 15.1}, "HSE06 against r²SCAN": {"on_each_member's_sign": {"agree": 3, "disagree": 0}, "on_each_pair's_order": {"agree": 3, "disagree": 0}, "mean_difference": 0.13, "mean_absolute_difference_as_percent_of_the_mean_size": 1.9, "mean_absolute_difference_in_changes_between_members_as_percent_of_their_mean_size": 7.8}}}]}